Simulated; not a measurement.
{"formula": "CaTiO3", "space_group": "P2_1/c", "property": "orbital make-up of the electronic states", "method": {"name": "r²SCAN, with Löwdin's projections of the states", "program": "our DFT code", "known_error": "In our tests on 61 crystals, our DFT code and VASP agreed within 0.05 eV on a centre and 1 point on a share nine times in ten, but another choice of orbitals often changes a share by 10 to 60% of itself, and typically moves a centre by 0.1 eV, or by 0.3 for an early metal's d and 0.7 for a metal's p."}, "notes": ["Our DFT code projects the states on free atoms' orbitals, made orthogonal by Löwdin's method, and our own script averages over energy, so counts and shares are approximate.", "A shell's centre is the mean energy of the middle 80% of its filled states, over all its element's atoms, and its marks are the means around their 10% and 90% points. Its count includes its share of the bonds, so a formally empty shell has one too.", "What a shell has below the lowest energy that is counted, as in the 2s bands of N, O and F, is left out, so its count can be short.", "Energies are from the valence-band top, and states are counted down to −12 eV. A shell may have gaps between its marks, so its centre is a mean and needn't be a level. Weight in a distant band can pull a mark far out, and the centre too.", "The shares of the highest filled and the lowest empty state are means over any states that are degenerate with them. Those within 0.3 eV can differ, since a flatter band nearby can outweigh that state.", "The rest of the states lies in shells that aren't named, such as most elements' outer s, or in no orbital, as between the atoms. Most metals' empty p shells aren't projected on, so their neighbours' counts and shares take in part of that weight.", "The empty d shell of Ca is projected on for the shares, and not for the counts.", "The d shell of Ca is wide enough to take in part of the neighbours' states, so its weight in the filled states can be too high.", "The remaining notes are on the crystal's structure and ground state.", "In a wide-gap oxide of Ti, V, Nb, Ta, Mo or W, the gap in r²SCAN is typically 0 to 15% below the measured edge of absorption, by our tests."], "structure": {"cell": {"a": 6.336, "b": 6.02, "c": 7.877, "beta": 121.11}, "sites": [["Ca", "4e", 0.0985, 0.0967, 0.3451], ["Ti", "4e", 0.4033, 0.6272, 0.6082], ["O", "4e", 0.1033, 0.7375, 0.9935], ["O", "4e", 0.2871, 0.0679, 0.89], ["O", "4e", 0.443, 0.0525, 0.305]], "relaxed_in": "r²SCAN", "starting_structure": "a calculated one from the Open Quantum Materials Database"}, "values": {"filled_shells": {"Ti 3d": {"electrons_per_atom": 2.0, "centre_eV": -2.58, "lower_mark_eV": -3.4, "upper_mark_eV": -1.0}, "O 2p": {"electrons_per_atom": 5.0, "centre_eV": -1.75, "lower_mark_eV": -3.3, "upper_mark_eV": -0.4}}, "shares_within_0.3_eV_of_the_valence_band_top_percent": {"O 2p": 93, "Ti 3d": 3, "Ca 3d": 3, "the rest": 2}, "shares_within_0.3_eV_of_the_conduction_band_bottom_percent": {"Ti 3d": 82, "O 2p": 10, "Ca 3d": 4, "the rest": 4}, "shares_of_the_highest_filled_state_percent": {"O 2p": 95, "Ti 3d": 2, "Ca 3d": 1, "the rest": 2}, "shares_of_the_lowest_empty_state_percent": {"Ti 3d": 81, "Ca 3d": 8, "O 2p": 7, "the rest": 4}}, "ground_state": {"method": "r²SCAN", "program": "our DFT code", "energy_above_hull_meV_per_atom": 93, "magnetic_order": "none"}, "notes_on_the_results": {"notes": ["The remaining notes are on the crystal's structure and ground state.", "The crystal lies 93 meV per atom above another structure of this formula, a measured one (COD 1567488) in space group Pnma."]}, "run_times": {"this_property": ["Our DFT code, r²SCAN single point with density of states, 2 runs (20 atoms, 4×4×4 k-mesh, 9×9×9 k-mesh for the density of states): 35 to 36 s each on 16 vCPUs (AMD EPYC).", "Of these, the runs added for the analysis of the shells (methods run: r²SCAN) used 9.6 vCPU-minutes.", "Of these, the runs added for the analysis of the band edges (methods run: r²SCAN) used 9.3 vCPU-minutes.", "A calculation may also rest on runs that weren't added for it."]}}